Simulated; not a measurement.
{"molecule": "TiOI", "what": "The cross section and rate for the ionisation of iodooxotitanium by electrons, with its polarisability, in the gas", "formula": "IOTi", "about": "Each species is calculated as one molecule in vacuum, in its lowest form found. Molecules are chosen to fill series, and some have never been made.", "series": ["The ions of MOI, in the gas", "The ions of Ti(O)X, in the gas", "The ions of TiOIₙ, in the gas"], "method": {"structure": "The lowest form found of the neutral, a doublet, from starts that the learned potential OrbMol-v2 proposed. It was relaxed in ωB97X-D3(BJ), in PySCF.", "cross_section": "The binary-encounter-Bethe (BEB) model of Kim and Rudd (Phys. Rev. A 50, 3954), a formula with no fitted constant, on the binding and kinetic energies of Hartree–Fock orbitals from PySCF 2.15.1. Those are in def2-TZVP. The level with the largest share (39%) of the orbital that ωB97X-D3(BJ)'s ion lacks is moved to ωB97M-V's vertical ionisation energy, as is any that lies above that, and the others keep Hartree–Fock's energies, which are often too deep. The rates depend strongly on those levels, so they're rougher than the peak. It's the total over all the ions that a collision gives, but leaves out excitation followed by autoionisation. Orbitals of like energies are listed together. Atoms beyond Ne have that basis uncontracted, and SBKJC core potentials, after Huo and Kim (Chem. Phys. Lett. 319, 576). Ionisation from those cores is left out.", "on_G₀W₀'s_levels": "The same sum, on ωB97X-D3(BJ)'s orbitals in that basis, with their binding energies from PySCF's G₀W₀ (density-fitted, by analytic continuation), and with no level moved. Each estimates a band of the photoelectron spectrum, without spin–orbit coupling, though beyond about 20 eV a real band often breaks up into satellites. Levels that DFT puts deeper than 40 eV only keep DFT's energies, and are marked so. A level's make-up is Löwdin's, in the free atoms' orbitals. Each spin has levels of its own, which only roughly stand for the ion's multiplets.", "dipole_and_polarisability": "ωB97M-V without its VV10 term, in PySCF, with all electrons in x2c-TZVPPall and diffuse functions. The polarisability is the electronic part alone, from the dipole in small static fields."}, "checks_against_measurements": ["On 1 measured peak cross section of a transition metal's compound, BEB on Hartree–Fock's levels is off by 0.30 Å² (2.0%), but that is too few to judge. BEB on G₀W₀'s levels is off by 9.7%.", "The rates, and the cross sections away from the peak, aren't checked.", "On 23 measured first photoelectron bands of transition metals' compounds (mostly closed shells), G₀W₀ is off by a mean of 0.25 eV (2.6%) and at most 0.7 eV, which passes the limit of 5% that was set beforehand. Their deeper levels aren't checked.", "On 16 measured polarisabilities (of hydrides, halides, three metallocenes and OsO4), ωB97M-V is off by a mean of 0.31 Å³ (3.6%), which passes the limit of 6% that was set beforehand, as do its trends. It had no case like this one, so this counts as unchecked."], "doubts": ["Some of these results are doubtful; see the notes after them."], "vertical_ionisation_energy_eV": {"ωB97M-V": 8.65, "PBE0-D3(BJ)": 8.46, "r²SCAN-D4": 8.14, "B2GP-PLYP-D3(BJ)": 8.01, "CCSD(T)": 8.12}, "Hartree–Fock_orbitals_[binding_eV,kinetic_eV,electrons]": [[10.0, 16.3, 1], [10.1, 13.0, 3], [10.9, 24.2, 1], [11.0, 19.1, 1], [12.4, 57.0, 2], [12.9, 81.9, 1, "moved to the ionisation energy"], [13.1, 57.6, 2], [13.1, 82.6, 1], [13.6, 68.6, 1], [23.6, 10.8, 2], [31.3, 83.4, 1], [32.2, 85.2, 1], [48.8, 65.4, 2], [51.5, 63.0, 2], [52.3, 65.5, 2], [79.7, 36.7, 1], [81.8, 36.7, 1], [558.2, 794.6, 2]], "BEB_cross_section_Å²": {"10 eV": 0.0677, "12 eV": 1.07, "15 eV": 2.98, "20 eV": 5.55, "30 eV": 8.39, "50 eV": 10.2, "70 eV": 10.4, "100 eV": 9.84, "200 eV": 7.67, "500 eV": 4.49, "1000 eV": 2.72}, "its_peak": {"eV": 64, "Å²": 10.4}, "BEB_rate_coefficient_for_Maxwellian_electrons_m³_per_s": {"kT = 2 eV": {"value": 5.1e-16, "with_the_methods'_highest_and_lowest_ionisation_energies": [5.1e-16, 5.5e-16]}, "kT = 3 eV": {"value": 3.7e-15, "with_the_methods'_highest_and_lowest_ionisation_energies": [3.7e-15, 3.8e-15]}, "kT = 5 eV": {"value": 2.1e-14, "with_the_methods'_highest_and_lowest_ionisation_energies": [2.1e-14, 2.1e-14]}, "kT = 10 eV": {"value": 9e-14, "with_the_methods'_highest_and_lowest_ionisation_energies": [9e-14, 9.1e-14]}}, "on_G₀W₀'s_levels": {"G₀W₀_levels_[binding_eV,kinetic_eV,electrons,make-up]": [[8.6, 78.8, 1, "65% Ti 3d, 28% I 5p"], [9.7, 13.5, 1, "94% I 5p"], [9.7, 14.4, 2, "94% I 5p"], [9.7, 31.7, 1, "72% I 5p, 20% Ti 3d"], [10.4, 22.9, 1, "78% I 5p"], [10.4, 29.5, 1, "71% I 5p"], [12.1, 63.3, 6, "71% O 2p, 21% Ti 3d"], [20.2, 11.1, 2, "93% I 5s"], [27.1, 86.2, 2, "82% O 2s"], [43.1, 64.6, 2, "100% Ti 3p", "DFT's"], [44.7, 63.8, 4, "96% Ti 3p", "DFT's"], [69.2, 36.4, 2, "98% Ti 3s", "DFT's"], [522.4, 793.8, 2, "100% O 1s", "DFT's"]], "BEB_cross_section_Å²": {"10 eV": 0.192, "12 eV": 1.32, "15 eV": 3.38, "20 eV": 5.97, "30 eV": 9.0, "50 eV": 10.9, "70 eV": 11.1, "100 eV": 10.6, "200 eV": 8.28, "500 eV": 4.84, "1000 eV": 2.94}, "its_peak": {"eV": 64, "Å²": 11.2}, "BEB_rate_coefficient_for_Maxwellian_electrons_m³_per_s": {"kT = 2 eV": 6.2e-16, "kT = 3 eV": 4.3e-15, "kT = 5 eV": 2.3e-14, "kT = 10 eV": 9.8e-14}, "agreement": "Its first level, at 8.65 eV, is within 1% of ωB97M-V's vertical ionisation energy without its spin–orbit shift. Its peak is 7% above that on Hartree–Fock's levels, and its rate at kT = 3 eV is 15% above theirs."}, "in_ωB97M-V": {"dipole_moment_D": 4.01, "mean_polarisability_Å³": "It has no value, since the dipole didn't change linearly with the field."}, "atoms_in_ωB97X-D3(BJ)_Å": "Ti 0.000 0.000 0.000; O -0.303 0.587 1.461; I 1.632 -1.717 -1.170", "notes_on_the_results": {"doubts": ["ωB97M-V is 0.53 eV from CCSD(T) for the vertical ionisation energy, so the main value is unsure.", "CCSD(T) is unsure, since its triples move it by 0.61 eV for the vertical ionisation energy."]}, "run_times": ["ωB97X-D3(BJ) relaxations of a neutral species, with its vibrations, and its single points in four functionals and with spin–orbit coupling, and its ions at that structure, its Hartree–Fock orbitals and its dipole in small fields, in PySCF (3 atoms): 692 s on 4 vCPUs (AMD EPYC).", "ωB97X-D3(BJ) single points of a neutral and its cation, with the neutral's Hartree–Fock orbitals and G0W0 levels, in PySCF (3 atoms): 59 s on 4 vCPUs (Intel Xeon)."]}